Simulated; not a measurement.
{"formula": "Bi2CoMnO6", "space_group": "C2/c", "property": "effective masses", "method": {"name": "r²SCAN+U without spin–orbit coupling or phonons, as the bare bands' conductivity masses, averaged over each edge's carriers at 300 K", "program": "The DFT code and BoltzTraP2 26.3.1"}, "notes": ["A carrier's mass is the harmonic mean over directions.", "The distance to the next band is the least at one k-point, among the states within 0.1 eV of the edge.", "A density-of-states mass is that of one band with both spins which would hold as many carriers.", "Spin–orbit coupling on its heavy atoms can change the masses markedly.", "The moments are held in their order, which a real crystal may have lost at 300 K. Another order, even of nearly the same energy, can halve or double a heavy mass.", "These masses can depend strongly on the U, and with the same U two codes differed by a quarter in one of our tests. Real carriers in such a crystal may hop as small polarons, which are left out.", "Coordinates of k are in the reciprocal axes of the conventional cell.", "The remaining notes are on the crystal's structure and ground state.", "In our tests on oxides, the gap in r²SCAN with a U missed measured ones by 0.5 eV on average, and was about as often too wide as too narrow.", "r²SCAN+U can choose the wrong magnetic order, or give one to a crystal that really has none."], "caution": "Some of these results are doubtful; see the notes after them.", "values": {"electron_mass_mₑ": 0.65, "electron_masses_by_direction_mₑ": {"at 26° from c": 0.61, "at 26° from the normal to the bc plane": 0.65, "along b": 0.68}, "electron_density_of_states_mass_mₑ": 0.66, "effective_density_of_conduction_states_at_300_K_per_cm3": 1.4e+19, "conduction_bottom_at": "zone-boundary point k = (0.5, 0.5, −0.5)", "distance_to_the_next_conduction_band_of_its_spin_eV": 0.54, "distance_to_the_conduction_bottom_of_the_other_spin_eV": 1.14, "hole_mass_mₑ": 3.5, "hole_masses_by_direction_mₑ": {"at 5° from the normal to the ab plane": 2.4, "at 5° from a": 3.9, "along b": 5.8}, "hole_density_of_states_mass_mₑ": 3.8, "effective_density_of_valence_states_at_300_K_per_cm3": 1.9e+20, "valence_top_at": "zone-boundary point k = (1, 0, 0)", "distance_to_the_next_valence_band_of_its_spin_eV": 0.0, "distance_to_the_valence_top_of_the_other_spin_eV": 0.06}, "structure": {"cell": {"a": 9.548, "b": 5.445, "c": 9.645, "beta": 107.98}, "sites": [["Bi", "8f", 0.1328, 0.2183, 0.6251], ["Co", "4e", 0, 0.2428, 0.25], ["Mn", "4c", 0.25, 0.25, 0], ["O", "8f", 0.0921, 0.1922, 0.0808], ["O", "8f", 0.1522, 0.0412, 0.8413], ["O", "8f", 0.1617, 0.4628, 0.3879]], "relaxed_in": "r²SCAN+U (U = 2.3 eV on Co and 1.7 eV on Mn)", "starting_structure": "a calculated one from the Materials Project"}, "ground_state": {"method": "r²SCAN+U", "program": "dft", "energy_above_hull_meV_per_atom": 22, "magnetic_order": "ferromagnetic"}, "notes_on_the_results": {"notes": ["The remaining notes are on the crystal's structure and ground state.", "The crystal's relaxation began in space group C2 with 20 atoms in the primitive cell, and ended within 0.03 Å of the higher symmetry of space group C2/c."], "on_the_method": {"known_error": "We have no test on magnets or on bands as narrow as its holes', whose masses depend strongly on the functional and the U, and whose real carriers often hop as small polarons."}}, "run_times": {"this_property": ["r²SCAN+U single point with band energies, 7 runs (20 atoms, 192 k-points, spin-polarised): from 19 s (bands at 1 k-point) to 65 s (bands at 320 k-points) on 16 vCPUs (AMD EPYC), summing to 4.6 min.", "BoltzTraP2, band interpolation and Boltzmann transport (20 atoms, 11 bands, 599 irreducible k-points): 26 s on 4 vCPUs (AMD EPYC).", "Together these used 75 vCPU-minutes."]}}